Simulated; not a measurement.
{"formula": "ScB2", "space_group": "P6/mmm", "property": "core-level shift in X-ray photoemission", "of": {"line": "Sc 2p", "reference": "scandium, in space group 194"}, "method": {"name": "r²SCAN without spin–orbit coupling, with a core electron lifted to the Fermi level on one atom in a supercell of 81 atoms, and the valence electrons relaxed (ΔSCF). Our own script subtracts the reference crystal's result", "program": "VASP 6.6.1", "known_error": "In our tests on 43 lines of metals it missed the measured shifts by 0.3 eV on average, and Pd's and Pt's in intermetallics were about 0.6 too high."}, "notes": ["A positive shift is a higher binding energy than the reference's. The initial-state part is from the level's depth in the ground state, and the screening part is positive where the hole is screened less well than in the reference. Satellites, vibrations and surfaces are left out.", "The level's depth is from the crystal's own cell, and the screening part from two runs of the supercell with the same settings, with the hole and without. There the hole's atom is a species of its own, and the others may have softer PAW files.", "The reference was calculated at its measured structure."], "values": {"binding_energy_from_the_fermi_level_eV": 397.71, "binding_energy_shift_eV": -0.59, "initial_state_part_eV": -1.27, "screening_part_eV": 0.68, "counted_from": "the Fermi level", "reference_counted_from": "the Fermi level"}, "structure": {"cell": {"a": 3.142, "c": 3.526}, "sites": [["Sc", "1a", 0, 0, 0], ["B", "2d", "1/3", "2/3", 0.5]], "relaxed_in": "r²SCAN", "starting_structure": "a measured one from the Crystallography Open Database"}, "ground_state": {"method": "r²SCAN", "program": "our DFT code", "energy_above_hull_meV_per_atom": 0, "magnetic_order": "none"}, "run_times": {"this_property": ["VASP, r²SCAN ground state with its core levels, 2 runs: 22 s (3 atoms, 8,379 k-points) and 26 s (2 atoms, 5,200 k-points) on 16 vCPUs (AMD EPYC).", "VASP, r²SCAN ΔSCF core-level binding energy from a ground state and a core-hole run, 2 runs (48 k-points): 8.1 min (81 atoms) and 11 min (36 atoms) on 16 vCPUs.", "Together these used 5.3 vCPU-hours.", "Its runs, timed or not, include those on its reference."]}}